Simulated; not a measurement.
{"formula": "Fe3(PO4)2·8H2O", "space_group": "C2/m", "property": "lattice thermal conductivity", "of": {"temperature_K": 300}, "method": {"name": "the phonons' Boltzmann equation with three-phonon, four-phonon and isotope scattering but none by spins, and wave-like tunnelling between branches, on forces from r²SCAN+U+rVV10", "program": "The DFT code, phono3py 4.13 and FourPhonon 1.3, with our own scripts for the force constants", "known_error": "In our tests near 300 K, some in PBEsol, crystals that were too anharmonic for this method or had imaginary modes came out at 0.3 to 4 times the measured value."}, "notes": ["An element's sites are numbered in the order in which the structure lists them.", "Wavevectors q are in the reciprocal axes of the conventional cell. After ≡ comes the shortest equivalent one.", "The remaining notes are on the crystal's structure and ground state.", "In our tests on oxides, the gap in r²SCAN with a U missed measured ones by 0.5 eV on average, and was about as often too wide as too narrow.", "r²SCAN+U+rVV10 can choose the wrong magnetic order, or give one to a crystal that really has none."], "caution": "Some of these results are doubtful; see the notes after them.", "values": {"conductivity_W_per_m_K": null}, "structure": {"cell": {"a": 10.027, "b": 13.078, "c": 4.693, "beta": 104.25}, "sites": [["Fe", "2a", 0, 0, 0], ["Fe", "4g", 0, 0.3862, 0], ["H", "8j", 0.0399, 0.2137, 0.2894], ["H", "8j", 0.1295, 0.0845, 0.6343], ["H", "8j", 0.1317, 0.2971, 0.49], ["H", "8j", 0.1905, 0.1318, 0.9463], ["P", "4i", 0.3135, 0, 0.3753], ["O", "4i", 0.1563, 0, 0.3676], ["O", "4i", 0.3919, 0, 0.6985], ["O", "8j", 0.103, 0.1196, 0.7984], ["O", "8j", 0.1045, 0.2695, 0.29], ["O", "8j", 0.157, 0.4014, 0.7803]], "relaxed_in": "r²SCAN+U+rVV10 (U = 2.5 eV on Fe)", "starting_structure": "a measured one from the Crystallography Open Database"}, "ground_state": {"method": "r²SCAN+U+rVV10", "program": "dft", "energy_above_hull_meV_per_atom": 0, "magnetic_order": "ferrimagnetic", "kind_of_order_is_decided_in_this_method": false}, "notes_on_the_results": {"notes": ["The conductivity isn't settled, since the calculation gives its phonons a mean width of 8.6% of their frequencies, which is too wide for the method, whose limit is 8%. That width may be the method's error, since the crystal has stiff bonds, with phonons up to 3597 cm⁻¹, and where such bonds swing, as in a molecular ion, this method can overstate four-phonon scattering. Without four-phonon scattering, whose calculated rates are unsure once they are so high, the mean width would be 2.8%. The fitted force constants give no imaginary phonon.", "Much of the heat would pass by tunnelling between modes, which this method overestimates in a crystal of weakly bound layers, chains or molecules. The solution itself came to 2.70 W/(m K), as a mean over directions. That and the figures below may be far off, and count as no values. In our tests, crystals that were too anharmonic mostly came out at 0.4 to 0.9 times their measured conductivities, but CuI at 4 times. The force constants were fitted to the forces in 70 randomly displaced supercells, with Born charges found by perturbation theory with PBEsol+U, on the crystal as relaxed in that, with a U of 3.5 eV on Fe.", "By direction, the solution came to 2.82 W/(m K) along a, 1.48 along b and 3.70 along c, and its principal values are 1.48, 2.81 and 3.80. The lowest lies along b. The lowest isn't settled, since much of it is tunnelling between modes, which this method overestimates across weakly bound layers or chains.", "The forces are those of the ferrimagnetic state that was calculated, at 0 K. Its spins or orbitals then have less symmetry than the crystal, so the fit averages the force constants over their domains, and misses the harmonic forces by 0.6%. Heat that the spins carry is left out, and so is their scattering of phonons. That scattering would lower the lattice's part, above all where the spins are disordered. In our test at 300 K, MnF₂, MnO and MnTe, and NiO and Fe₂O₃ with a U, came out at 0.7 to 1.4 times their measured conductivities, but Cr₂O₃ at 3.4 times.", "The heat capacity is 2.68 MJ/(m³ K). In displacements as large as classical thermal motion's, the cubic forces are 17% of the harmonic ones. The strongest bonds set that figure, which says little of a loosely held atom. Over all the modes, most of which carry little heat, the phonons' widths are on average 8.6% of their frequencies, and would be 2.8% without four-phonon scattering. Four-phonon collisions make 19% of the scattering of those that carry the heat.", "Half of the heat is carried by phonons below 71 cm⁻¹, and nine tenths below 141, in a spectrum that reaches 3597 and whose widest gap runs from 1684 to 3249. Half is carried by free paths of over 13 nm, in modes that hold 0.90% of the heat capacity. Half is carried by phonons that are faster than 2.9 km/s, and half by those that live longer than 3.6 ps. These medians follow whichever modes still carry the heat, so more scattering can raise them.", "By frequency, 29% of the heat is carried below 50 cm⁻¹, and from there, in steps of 25 cm⁻¹, the shares are 27, 21, 10, 4, 2, 1 and 1%, with 5% above 225. By branch, counted from the lowest at each wavevector, the first 6 carry 20, 28, 21, 11, 5 and 3%, and the other 105 together 12%.", "These are the 8 modes with the largest shares of the heat on this mesh of 126 wavevectors, each with its number of equivalent wavevectors, its frequency, speed and lifetime, and their joint share: branch 3 at q = (0, 0, 1/7), ×2, 65 cm⁻¹, 5.9 km/s, 6.4 ps, 4.6%; branch 2 at q = (1/3, 0, −1/7), ×2, 46 cm⁻¹, 3.6 km/s, 13 ps, 3.6%; branch 3 at q = (1/3, 0, 0), ×2, 71 cm⁻¹, 5.9 km/s, 4.0 ps, 3.3%; branch 4 at q = (1/3, 1/3, 0), ×4, 77 cm⁻¹, 5.2 km/s, 3.2 ps, 3.1%; branch 3 at q = (0, 1/3, 1/7), ×4, 73 cm⁻¹, 5.0 km/s, 3.5 ps, 3.0%; branch 2 at q = (1/3, 0, 0), ×2, 39 cm⁻¹, 3.7 km/s, 8.7 ps, 2.8%; branch 2 at q = (0, 1/3, 1/7), ×4, 47 cm⁻¹, 3.6 km/s, 6.2 ps, 2.7%; branch 2 at q = (0, 0, 1/7), ×2, 41 cm⁻¹, 3.9 km/s, 8.6 ps, 2.7%. The modes nearest Γ also stand for the longer waves that the mesh misses, so their shares, and those of the lowest frequencies, depend on the mesh. The four-phonon rates are sampled at random, so the lifetime and share of a mode that is scattered mostly that way can be far off.", "It would be 21% higher without four-phonon scattering, the same with one isotope of each element, and the same by relaxation times. Tunnelling between modes gives 27% of it, or 0.72 W/(m K), which is left out of the shares of the heat above. Our own correction for the longest sound waves, which phono3py's mesh samples poorly, gives 15% of the conductivity. In grains of 100 nm, whose walls scatter every phonon, it is 2.39 W/(m K), or 89% as much. That includes 0.72 W/(m K) of tunnelling, which was calculated again with the walls' scattering added to the modes' widths. Of the heat in those grains, tunnelling aside, half is carried below 73 cm⁻¹ and nine tenths below 157, and the lowest three branches carry 65%. Tunnelling isn't calculated again for the mean values without four-phonon scattering and with one isotope of each element, but is held at 0.72 W/(m K).", "By the fitted force constants, the lowest optical mode at Γ is 84 cm⁻¹, with 70% of its kinetic energy on O (27% on O4 and 14% on O3), 13% on P and 10% on Fe (10% on Fe2); and the lowest mode of the waves that double the cell, at the zone-boundary point q = (1, 0, 0) ≡ (0, 1, 0), is 53 cm⁻¹, moving the atoms mostly along a, with 42% of its kinetic energy on O (14% on O5 and 11% on O3), 41% on Fe (26% on Fe2 and 15% on Fe1) and 15% on P. A mode can be low because its atoms are heavy, so these shares needn't show which atom is held most loosely.", "At 300 K its phonons are strongly damped. Heat then also shifts their frequencies, which is left out, and can change the value by a third or more. The widths and the four-phonon share may be too high, and the conductivity too low, since the crystal has stiff bonds, with phonons up to 3597 cm⁻¹, and where such bonds swing, as in a molecular ion, this method can overstate four-phonon scattering. Hydrogen's zero-point motion is large, and its effect on the force constants is left out. In our test, r²SCAN gave LiH 1.5 times its measured conductivity, and NaH 3 times a pressed pellet's.", "A separate calculation of its harmonic spectrum, by frozen waves, found no imaginary mode at its own wavevectors.", "The remaining notes are on the crystal's structure and ground state.", "The magnetic order is undecided, since the lowest states are too close to rank with confidence.", "In rougher runs, whose k-points may differ, another magnetic order lies only 1.8 meV per Fe above the one that is given, and has a gap in r²SCAN+U+rVV10 that is about 0.4 eV narrower."]}, "run_times": {"this_property": ["Drawing of randomly displaced supercells: 7 s on 4 vCPUs (AMD EPYC).", "r²SCAN+U+rVV10 single point, 74 runs (spin-polarised): from 22 s (111 atoms, 4 k-points) to 2.5 min (185 atoms, 6 k-points) on 16 vCPUs, summing to 68 min.", "PBEsol+U single point, 2 runs (37 atoms, 36 k-points, spin-polarised): 53 to 56 s each on 4 vCPUs (Intel Xeon).", "PBEsol+U search for the lowest filling of the orbitals (37 atoms, 12 k-points, spin-polarised, light settings): 1.9 min on 4 vCPUs (Intel Xeon).", "PBEsol+U relaxation, 2 runs (37 atoms, spin-polarised): 26 s (36 k-points, 9 steps) and 46 s (144 k-points, 2 steps) on 16 vCPUs.", "PBEsol+U single point with band energies, 2 runs (37 atoms, 144 k-points, spin-polarised): 31 s (bands at 58 k-points) and 49 s (bands at 93 k-points) on 16 vCPUs (AMD EPYC).", "PBEsol+U DFPT permittivity and Born charges with their ground state (37 atoms, 36 k-points, spin-polarised): 3.4 min on 16 vCPUs (AMD EPYC).", "phono3py and FourPhonon, phonon Boltzmann transport with three-phonon scattering and randomly sampled four-phonon processes, after a fit of force constants to given forces (37 atoms, 126 three-phonon q-points): 14 min on 16 vCPUs (AMD EPYC).", "Together these used 24 vCPU-hours."]}}